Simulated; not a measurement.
{"formula": "Zr3NiCuAuAl3", "space_group": "P-6", "property": "orbital make-up of the electronic states", "method": {"name": "r²SCAN, with Löwdin's projections of the states", "program": "our DFT code", "known_error": "In our tests on 61 crystals, our DFT code and VASP agreed within 0.05 eV on a centre and 1 point on a share nine times in ten, but another choice of orbitals often changes a share by 10 to 60% of itself, and typically moves a centre by 0.1 eV, or by 0.3 for an early metal's d and 0.7 for a metal's p."}, "notes": ["Our DFT code projects the states on free atoms' orbitals, made orthogonal by Löwdin's method, and our own script averages over energy, so counts and shares are approximate.", "A shell's centre is the mean energy of the middle 80% of its filled states, over all its element's atoms, and its marks are the means around their 10% and 90% points. Its count includes its share of the bonds, so a formally empty shell has one too.", "Energies are from the Fermi level, and states are counted down to −12 eV, or −17 for Zr 4d and Al 3p. A shell may have gaps between its marks, so its centre is a mean and needn't be a level. Weight in a distant band can pull a mark far out, and the centre too.", "Densities of states are of both spins, and are converged to about 5%, except beside narrow peaks and in dips. Those at the Fermi level are averaged over about 0.1 eV, so beside a steep edge they take in its tail.", "The rest of the states lies in shells that aren't named, such as most elements' outer s, or in no orbital, as between the atoms. Most metals' empty p shells aren't projected on, so their neighbours' counts and shares take in part of that weight.", "These states are calculated without spin–orbit coupling, which would split Au 5d."], "values": {"filled_shells": {"Zr 4d": {"electrons_per_atom": 3.1, "centre_eV": -2.1, "lower_mark_eV": -5.6, "upper_mark_eV": -0.3}, "Ni 3d": {"electrons_per_atom": 8.8, "centre_eV": -2.47, "lower_mark_eV": -3.3, "upper_mark_eV": -1.3}, "Cu 3d": {"electrons_per_atom": 9.6, "centre_eV": -3.61, "lower_mark_eV": -4.1, "upper_mark_eV": -2.8}, "Au 5d": {"electrons_per_atom": 9.4, "centre_eV": -5.77, "lower_mark_eV": -6.5, "upper_mark_eV": -4.4}, "Al 3p": {"electrons_per_atom": 2.5, "centre_eV": -3.09, "lower_mark_eV": -6.7, "upper_mark_eV": -0.6}}, "states_at_the_fermi_level_per_eV_per_atom": 0.39, "mean_states_per_eV_per_atom_in_ranges_from_the_fermi_level": {"−1.5 to 0 eV": 0.71, "−0.3 to 0 eV": 0.45, "0 to 0.3 eV": 0.39, "0 to 1.5 eV": 0.55}, "shares_at_the_fermi_level_percent": {"Zr 4d": 62, "Al 3p": 16, "Ni 3d": 6, "Cu 3d": 4, "Au 5d": 3, "the rest": 9}, "states_at_the_fermi_level_per_eV_per_atom_of_its_element": {"Zr 4d": 0.72, "Ni 3d": 0.2, "Cu 3d": 0.14, "Au 5d": 0.12, "Al 3p": 0.19}}, "structure": {"cell": {"a": 6.64, "c": 3.998}, "sites": [["Zr", "3j", 0.0114, 0.4104, 0], ["Ni", "1a", 0, 0, 0], ["Cu", "1d", "1/3", "2/3", 0.5], ["Au", "1f", "2/3", "1/3", 0.5], ["Al", "3k", 0.0048, 0.7628, 0.5]], "relaxed_in": "r²SCAN", "starting_structure": "a calculated one from the Open Quantum Materials Database"}, "ground_state": {"method": "r²SCAN", "program": "our DFT code", "energy_above_hull_meV_per_atom": 2, "magnetic_order": "none"}, "notes_on_the_results": {"notes": ["Within 1.5 eV of the Fermi level the density of states, per eV and atom and averaged over about 0.1 eV, is highest (0.99) at +0.85 eV. It stays above half of that from +0.58 to +1.23 eV. Within 1.5 eV of the Fermi level it is lowest (0.29) at +0.35 eV."]}, "run_times": {"this_property": ["Our DFT code, r²SCAN single point with density of states (9 atoms, 324 k-points, 2,448-point k-mesh for the density of states): 23 s on 16 vCPUs (AMD EPYC)."]}}